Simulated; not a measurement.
{"formula": "Tb5C2Br9", "space_group": "P2_1/c", "property": "band gap", "method": {"name": "HSE06, without phonons or spin–orbit coupling", "program": "our DFT code", "known_error": "In our tests on six semiconductors with 4f electrons in the core, HSE06's gap was narrower than the measured one, mostly an edge of absorption, by 0.35 eV on average and by up to 0.6."}, "notes": ["Real 4f levels can lie within the gap, and absorb light below it.", "Coordinates of k are in the reciprocal axes of the conventional cell.", "The remaining notes are on the crystal's structure and ground state.", "Tb is calculated as trivalent, with its 4f electrons held in the core, so their moment and levels are left out. Its PAW file is pslibrary's, regenerated with an added f projector that was set by agreement with VASP."], "values": {"band_gap_eV": 1.28, "gap_type": "indirect, but nearly direct", "valence_top_at": "zone-boundary point k = (0.5, 0, 0)", "conduction_bottom_at": "zone-boundary point k = (0, 0.5, 0.5)", "least_direct_gap_eV": 1.31, "least_direct_gap_at": "zone-boundary point k = (0, 0.5, 0.5)"}, "structure": {"cell": {"a": 9.726, "b": 16.346, "c": 13.259, "beta": 120.89}, "sites": [["Tb", "4e", 0.0018, 0.0552, 0.237], ["Tb", "4e", 0.0105, 0.1642, 0.7235], ["Tb", "4e", 0.1653, 0.5443, 0.0372], ["Tb", "4e", 0.2246, 0.1855, 0.5554], ["Tb", "4e", 0.367, 0.0569, 0.8145], ["C", "4e", 0.072, 0.031, 0.6703], ["C", "4e", 0.1314, 0.0882, 0.6205], ["Br", "4e", 0.0849, 0.6965, 0.1682], ["Br", "4e", 0.0951, 0.5704, 0.6476], ["Br", "4e", 0.1054, 0.1915, 0.1419], ["Br", "4e", 0.2905, 0.6782, 0.9678], ["Br", "4e", 0.311, 0.1829, 0.9405], ["Br", "4e", 0.3142, 0.065, 0.4435], ["Br", "4e", 0.3148, 0.5594, 0.4601], ["Br", "4e", 0.479, 0.5679, 0.2398], ["Br", "4e", 0.4792, 0.6811, 0.7439]], "relaxed_in": "r²SCAN+rVV10", "starting_structure": "a measured one from the Crystallography Open Database"}, "ground_state": {"method": "r²SCAN+rVV10", "program": "our DFT code", "energy_above_hull_meV_per_atom": 0, "band_gap_eV": 0.83, "magnetic_order_without_4f_moments": "none"}, "run_times": {"this_property": ["Our DFT code, HSE06 single point with band energies (64 atoms, 3 k-points, bands at 8 k-points): 67 min on 32 vCPUs (Intel Xeon)."]}}